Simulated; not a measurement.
{"formula": "NbBO4", "space_group": "I-4", "property": "electric field gradients and quadrupole couplings", "method": {"name": "r²SCAN", "program": "dft", "known_error": "In our tests on 74 crystals, 83 quadrupole couplings of various elements lay typically 10% from the measured ones, and within 25% four times in five, though small ones can be far off."}, "notes": ["The gradients are for atoms at rest. Vzz is the tensor's principal value of largest size. A coupling is the size of eQVzz/h, for the isotope's tabulated quadrupole moment Q (Stone, IAEA, INDC(NDS)-0833, 2021).", "The remaining notes are on the crystal's structure and ground state.", "In a wide-gap oxide of Ti, V, Nb, Ta, Mo or W, the gap in r²SCAN is typically 0 to 15% below the measured edge of absorption, by our tests."], "structure": {"cell": {"a": 5.292, "c": 7.581}, "sites": [["Nb", "2a", 0, 0, 0], ["B", "2c", 0, 0.5, 0.25], ["O", "8g", 0.0471, 0.2795, 0.139]], "relaxed_in": "r²SCAN", "starting_structure": "a calculated one from the Alexandria database"}, "values": {"sites": {"Nb": {"Vzz_1e21_V_per_m2": -0.64, "asymmetry": 0.0, "isotope": "93Nb", "quadrupole_coupling_size_MHz": 4.95, "highest_NQR_line_MHz": 0.825}, "B": {"Vzz_1e21_V_per_m2": -0.007, "asymmetry": 0.0, "Vzz_axis": "along c", "isotope": "11B", "quadrupole_coupling_size_MHz": 0.0073, "highest_NQR_line_MHz": 0.0037}, "O": {"Vzz_1e21_V_per_m2": 7.01, "asymmetry": 0.06, "isotope": "17O", "quadrupole_coupling_size_MHz": 4.34, "highest_NQR_line_MHz": 1.3}}}, "ground_state": {"method": "r²SCAN", "program": "dft", "energy_above_hull_meV_per_atom": 161, "magnetic_order": "none"}, "notes_on_the_results": {"notes": ["By Löwdin's projections, B's p orbital along the axis of Vzz holds 0.57 electrons, and the two across it 0.58 each on average. These counts move charge from anions to cations, so they compare only between sites with like neighbours, and to about 0.03 electron. In our tests an imbalance of under 0.2 electron followed the gradient poorly.", "The remaining notes are on the crystal's structure and ground state.", "The crystal lies 161 meV per atom above another structure of this formula, a measured one (COD 9012847) in space group I4_1/amd."]}, "run_times": {"this_property": ["r²SCAN single point with electric field gradients (6 atoms, 7×7×7 k-mesh): 6 s on 4 vCPUs (AMD EPYC).", "r²SCAN single point (6 atoms, 7×7×7 k-mesh): 7 s on 4 vCPUs (AMD EPYC).", "Together these used 52 vCPU-seconds."]}}